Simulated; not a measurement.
{"step": "Si(CH3)(CHCH2)* → SiCHCH2* + CH3*", "face": "η₂-CuAl(001)", "about": "Part of a network of reactions for the thermal atomic layer deposition of CuAl on itself. The slab was cut from the crystal at rev-vdW-DF2's lattice (a = 12.064, b = 4.085, c = 6.914 Å), and is 11.3 Å thick, with its lowest 70% of atoms held and Al and Cu outermost. That cell is monoclinic, with β = 124.9°. In rev-vdW-DF2 it had the lowest surface energy of 43 endings of 6 low-index faces that aren't polar, each in its smallest cell, at chemical potentials midway between those of the film's equilibria with its two neighbouring solids. In rev-vdW-DF2's tests of this slab with Cl, CO and an adatom, a finer k-mesh than the energies' moved an energy of adsorption by up to 0.02 eV (1.6%), a wider cell (where the site was the same) by 0.01 eV (1.1%), and more held layers by 0.05 eV (3.6%), where the percentages are of those energies' mean size. The film is taken to be this form of the crystal, though it may grow in another, or be amorphous.", "method": "Plane-wave PAW DFT in our DFT code. rev-vdW-DF2 made the structures and vibrations, from starts that learned potentials proposed, and r²SCAN+rVV10, optB88-vdW and RPBE are single points on those structures. optB88-vdW is close kin to rev-vdW-DF2, so their agreement shows little, and RPBE has no dispersion, so it binds large fragments too weakly. A star marks what is adsorbed. Each fragment is alone in its cell on a clean face, where a film that grows is crowded and rough. Energies are electronic, with no zero-point energy unless they say so. The slab is Al60Cu55, with its lowest 80 atoms held, in a cell of 1.23 nm² by 30 Å, with a dipole correction. Its k-mesh is 2×2 shifted for structures and 3×3 shifted for energies, which are extrapolated from a Gaussian smearing of 0.2 eV. Each energy had a search for lower electronic states. rev-vdW-DF2's also tested for a magnet, and the other methods have spin only where it found one. Wavenumbers are with the slab held still, so by the reduced mass the stretch of a bond to one of its atoms is too low, by up to about half where that atom is much the lighter. Reactants and products are each at their lowest found, and apart, from runs that aren't among those timed here. Atoms count as bonded within 1.22 times the sum of their covalent radii plus 0.1 Å, and hollows of different stacking aren't told apart.", "search": "The learned potential PET-MAD began 18 scans and 40 guesses with the bonds half made, and refined the lowest, which it also tried at 24 other places. Another learned potential climbed from 32 copies of the lowest tops. DFT tried 2 of the lowest paths, and a lower one may exist. Moves between sites and conformers are taken to be faster than the step. One calculator jumped between all these structures, which is the likely cause of any warning on its trajectory's energy.", "known_errors": ["Against 15 barriers of small molecules on Ru, Rh, Ir and NiAl, derived from measurements (three are those of functionals that match molecular beams, one of them RPBE), the mean absolute error was 0.41 eV (46% of the mean size) in rev-vdW-DF2, 0.50 (55%) in r²SCAN+rVV10, 0.35 (39%) in optB88-vdW and 0.16 (18%) in RPBE. On average rev-vdW-DF2 put the 7 from the gas 0.56 eV (77%) too low, the 5 splittings on the surface 0.29 eV (31%) too low and the 3 recombinations 0.28 eV (22%) too high. In rev-vdW-DF2, 29 differences between them of over 0.2 eV (0.87 on average) were 58% off, and 86% had the right sign. So rev-vdW-DF2 missed our pass mark (0.2 eV and 25%, with differences under 50% off and 85% right in sign). RPBE met it. Trends between faces are barely tested. No measured case had a halogen, a precursor or a large ligand, or was on Mo or a silicide.", "A random 162 steps were searched again on PET-MAD alone, about three times as hard and from another seed. In rev-vdW-DF2 its top was over 0.1 eV lower (about 14% of a typical barrier) in 24, and that much higher in 11. Only 10 of the lower ones were converged saddles that lead to the products, and those were at most 0.5 eV lower.", "As a test of the program alone, VASP made r²SCAN+rVV10 single points on the same structures for 1099 steps of smaller fragments without spin. Its barriers differed from our DFT code's by a mean 0.004 eV (0.6% of their mean size), and by at most 0.03."], "outcome": "The top is a saddle that was converged on DFT's forces, with a negative curvature along its mode. DFT relaxations from its two sides gave the structures before and after it. Those could stop at 0.05 eV/Å, so either may be a shelf and no true minimum.", "top_above_the_reactants_eV": {"rev-vdW-DF2": 1.01, "r²SCAN+rVV10": 0.97, "optB88-vdW": 1.08, "RPBE": 1.12, "range": "0.15 eV, 14% of their mean size (0.11 eV without RPBE)"}, "reaction_energy_eV": {"rev-vdW-DF2": 0.28, "r²SCAN+rVV10": 0.33, "optB88-vdW": 0.27, "RPBE": 0.29, "range": "0.06 eV, 21% of their mean size (0.06 eV without RPBE)", "signs": "agree"}, "rates": {"about": "By transition-state theory, at kT/h over the highest in free energy of the top and the two sides, with no tunnelling, diffusion or count of equivalent paths. Where two fragments meet, a constant is per site, and is to be multiplied by both coverages. The adsorbate's atoms vibrate harmonically on a rigid slab, with imaginary modes and those under 50 cm⁻¹ raised to that, which understates the entropy of what is loosely bound.", "°C": [200, 300, 400], "forward": {"rev-vdW-DF2_zero_point_change_to_the_top_eV": -0.06, "rev-vdW-DF2_prefactor_over_the_top_at_300_°C_per_s": "4.4e+12", "log10_rate_constant_per_s": {"rev-vdW-DF2": [2.5, 4.3, 5.6], "r²SCAN+rVV10": [2.9, 4.6, 5.9], "optB88-vdW": [1.8, 3.7, 5.1], "RPBE": [1.3, 3.4, 4.8], "range": [1.6, 1.2, 1.1], "range_without_RPBE": [1.1, 0.9, 0.8]}}, "backward": {"rev-vdW-DF2_zero_point_change_to_the_top_eV": -0.01, "rev-vdW-DF2_prefactor_over_the_top_at_300_°C_per_s": "1.1e+12", "log10_rate_constant_per_s": {"rev-vdW-DF2": [4.4, 5.7, 6.7], "r²SCAN+rVV10": [5.3, 6.4, 7.3], "optB88-vdW": [3.5, 5.0, 6.1], "RPBE": [3.3, 4.8, 5.9], "range": [2.0, 1.6, 1.4], "range_without_RPBE": [1.8, 1.4, 1.2]}}}, "in_rev-vdW-DF2": {"apart": {"Si(CH3)(CHCH2)*": "C to 1 Al (×2); Si to 2 Al and 1 Cu", "SiCHCH2*": "C to 1 Al (×2); Si to 3 Al and 2 Cu", "CH3*": "C to 1 Al"}, "along_the_path": {"before": {"eV_against_the_top_on_the_structures_mesh": -0.75, "parting_Si6–C7_Å": 1.9, "bonded": "C to 1 Al (×2); Si to 2 Al"}, "top": {"eV_against_the_top_on_the_structures_mesh": 0.0, "parting_Si6–C7_Å": 2.35, "bonded": "C to 1 Al (×3); Si to 3 Al and 2 Cu"}, "after": {"eV_against_the_top_on_the_structures_mesh": -0.42, "parting_Si6–C7_Å": 3.27, "bonded": "C to 1 Al (×3); Si to 3 Al and 2 Cu"}}, "at_the_top": {"bonds_to_the_slab_Å": {"C1–Al(s)": [2.11], "C4–Al(s)": [2.05], "Si6–Al(s)": [2.45, 2.56, 2.67], "Si6–Cu(s)": [2.49, 2.62], "C7–Al(s)": [2.16]}, "own_bonds_Å": {"C1–C4": 1.53, "C4–Si6": 1.9, "Si6–C7": 2.35}, "bader_charge_e": -2.09, "bader_charges_e": {"C1": -0.57, "C4": -1.25, "Si6": 0.37, "C7": -0.72}, "work_function_eV": {"clean": 4.09, "with_it": 4.01}, "d_band_centre_of_the_bonded_atoms_when_clean_eV": -3.68, "largest_move_of_a_slab_atom_Å": 0.55, "wavenumbers_cm-1": "207i 126 145 154 201 227 243 316 353 370 463 512 541 600 629 722 928 1017 1051 1166 1172 1361 1371 1375 2856 2901 2916 2948 2965 3007", "structure_Å": "C1 0.00 0.00 2.08; H2 -0.94 -0.48 2.42; H3 0.74 -0.15 2.88; C4 -0.16 1.49 1.79; H5 0.44 2.14 2.44; Si6 -1.78 2.27 1.18; C7 -3.43 3.54 2.28; H8 -3.65 4.60 2.54; H9 -4.34 2.94 2.40; H10 -2.72 3.25 3.08; Al(s) 0.43 -1.18 0.39; Al(s) 0.45 2.12 -0.06; Cu(s) -1.88 2.58 -1.29; Al(s) -3.31 4.25 0.25; Cu(s) -0.78 4.39 0.00; Al(s) -3.10 0.52 0.08"}}, "run_times": ["a search for a fragment's poses with the learned potential PET-MAD (125 atoms): 617 s on 16 vCPUs (AMD EPYC).", "a search for a step's saddles with the learned potential PET-MAD (125 atoms): 1,391 s on 16 vCPUs (AMD EPYC).", "rev-vdW-DF2 search for a saddle and its ends in our DFT code, with the learned potential PET-MAD choosing the steps (125 atoms): 1,516 s on 16 vCPUs (Intel Xeon).", "rev-vdW-DF2 relaxation of a slab in our DFT code (115 atoms): 109 s on 16 vCPUs (Intel Xeon).", "rev-vdW-DF2 single point on a slab in our DFT code, with a search for lower electronic states, 3 runs (115 to 125 atoms): 36 to 521 s each on 16 vCPUs (AMD EPYC).", "r²SCAN+rVV10 single point on a slab in our DFT code, with a search for lower electronic states, 2 runs (115 to 125 atoms): 215 to 228 s each on 16 vCPUs (AMD EPYC).", "optB88-vdW single point on a slab in our DFT code, with a search for lower electronic states, 2 runs (115 to 125 atoms): 93 to 135 s each on 16 vCPUs (AMD EPYC, Intel Xeon).", "RPBE single point on a slab in our DFT code, with a search for lower electronic states, 2 runs (115 to 125 atoms): 65 to 85 s each on 16 vCPUs (AMD EPYC).", "searches for saddles and their ends with a learned potential, and not DFT (125 atoms): 21 s on one shared H100.", "rev-vdW-DF2 force constants of an adsorbate by finite differences in our DFT code, 2 runs (125 atoms): 761 to 2,052 s each on 16 vCPUs (AMD EPYC, Intel Xeon)."]}